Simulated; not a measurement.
{"formula": "Mg3Zr", "space_group": "P4/nmm", "property": "plasma frequency and Fermi velocity", "method": {"name": "r²SCAN", "program": "The DFT code and BoltzTraP2 26.3.1", "known_error": "In our tests on 28 metals, its plasma frequencies missed the measured ones by 13% in the median and were mostly too high, most of all in the magnets Fe and FeSn, at 1.7 and 2.6 times the measured."}, "notes": ["BoltzTraP2 interpolated the bands from 759 irreducible k-points. The sums over the Fermi surface are at 300 K, without spin–orbit coupling. The plasma frequency is Drude's, unscreened. All electrons are taken to have one mean free path λ, which isn't calculated. Correlations that make electrons heavier are left out."], "caution": "The crystal's structure or ground state is in some doubt; see the notes after the results.", "values": {"plasma_frequency_eV": 4.8, "rms_fermi_velocity_1e5_m_per_s": 6.01, "resistivity_times_mean_free_path_1e-16_ohm_m2": 15.3, "lowest_plasma_frequency_eV": 3.55, "highest_plasma_frequency_eV": 5.31, "resistivity_times_mean_free_path_along_best_axis_1e-16_ohm_m2": 13.0, "resistivity_times_mean_free_path_along_worst_axis_1e-16_ohm_m2": 23.7}, "structure": {"origin_choice": 2, "cell": {"a": 3.094, "c": 19.024}, "sites": [["Mg", "2c", 0.25, 0.25, 0.0618], ["Mg", "2c", 0.25, 0.25, 0.3097], ["Mg", "2c", 0.25, 0.25, 0.8145], ["Zr", "2c", 0.25, 0.25, 0.5593]], "relaxed_in": "r²SCAN", "starting_structure": "a calculated one from the Alexandria database"}, "ground_state": {"method": "r²SCAN", "program": "dft", "energy_above_hull_meV_per_atom": 13, "magnetic_order": "none"}, "notes_on_the_results": {"notes": ["The plasma frequency is 5.31 eV in the ab plane and 3.55 along c, with a root mean square of 4.80. On their own k-mesh, these sums have 0.56 states per eV and atom at the Fermi level.", "The resistivity times λ is 13.0 × 10⁻¹⁶ Ω m² in the ab plane and 23.7 along c, with a harmonic mean of 15.3.", "The remaining notes are on the crystal's structure and ground state.", "Learned potentials relaxed some other structures of this formula and put them higher, and DFT didn't calculate them, so one may still be lower."]}, "run_times": {"this_property": ["r²SCAN single point with band energies (8 atoms, 242 k-points, bands at 63 k-points): 11 s on 4 vCPUs (AMD EPYC).", "r²SCAN single point with band energies, 6 runs (8 atoms, 242 k-points): from 10 s (bands at 135 k-points) to 20 s (bands at 759 k-points) on 16 vCPUs (AMD EPYC), summing to 83 s.", "BoltzTraP2, band interpolation and Boltzmann transport, 4 runs (8 atoms, 10 bands): from 8 s (63 irreducible k-points) to 13 s (759 irreducible k-points) on 4 vCPUs (AMD EPYC), summing to 40 s.", "Together these used 26 vCPU-minutes."]}}